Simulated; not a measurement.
{"material": "amorphous C₄₂H₂₉Si₂₉ at 2.034 g/cm³", "nominal_atomic_percent": {"C": 42.0, "H": 29.0, "Si": 29.0}, "how_its_cells_were_made": "Learned potentials (NEPs) cooled 6 melts of about 124 atoms (starting temperature 3400 to 3900 K) at 7.4 to 8.4 K/ps, at the stated density. Of several coolings of each, the amorphous one of lowest energy was annealed by the learned potential PET-MAD. The amorphous ones were 6 from the NEP fitted to PBEsol. VASP, in r²SCAN+rVV10 without spin, then relaxed each glass's atoms at 0 K. Springs hindered gas molecules from forming while it was hot. The density is an input. So fast a quench leaves far more dangling bonds than a real film has, and the composition may really crystallise or unmix.", "cell": "Number 3 of 6. One cell's values scatter about the glass's.", "atoms_in_the_cell": {"C": 52, "H": 36, "Si": 36}, "structure": {"method": "A learned potential's quench, last relaxed in r²SCAN+rVV10 by our DFT code.", "cubic_cell_side_angstrom": 11.093, "positions_angstrom": {"C": [[1.06, 4.99, 10.52], [7.7, 7.77, 1.36], [1.58, 6.42, 10.85], [10.8, 8.13, 8.87], [7.91, 7.34, 8.75], [7.47, 4.08, 8.6], [5.83, 8.38, 6.93], [0.69, 8.86, 1.69], [3.5, 6.47, 8.35], [5.65, 10.61, 3.4], [8.28, 7.21, 5.7], [8.45, 1.34, 4.29], [10.6, 5.77, 7.63], [2.81, 1.13, 10.25], [6.78, 6.88, 9.44], [0.36, 0.09, 8.59], [9.28, 10.0, 10.49], [5.23, 2.08, 1.33], [2.09, 2.6, 1.53], [4.99, 5.25, 2.87], [3.9, 4.42, 10.93], [9.29, 9.22, 3.8], [4.53, 7.27, 0.31], [10.3, 3.4, 1.45], [8.14, 11.01, 1.78], [6.16, 10.13, 0.26], [0.24, 8.38, 5.89], [1.71, 9.5, 10.51], [11.05, 0.77, 3.19], [7.09, 3.48, 4.26], [5.71, 5.3, 7.11], [10.45, 6.57, 2.31], [6.13, 9.31, 3.81], [6.67, 5.04, 0.66], [6.11, 4.02, 7.85], [2.32, 7.46, 8.17], [2.93, 4.42, 5.5], [6.19, 11.06, 10.36], [3.28, 10.86, 1.81], [4.04, 8.37, 1.29], [2.4, 6.09, 2.57], [8.9, 9.7, 7.14], [4.02, 6.89, 5.21], [10.21, 3.0, 9.43], [2.0, 2.3, 9.82], [0.82, 7.87, 4.57], [10.93, 0.78, 0.35], [9.24, 5.69, 10.6], [7.24, 6.93, 4.51], [7.98, 2.16, 11.09], [7.74, 4.93, 1.81], [7.66, 2.31, 3.34]], "H": [[3.21, 7.62, 5.37], [10.06, 5.35, 6.78], [9.22, 1.88, 4.85], [6.14, 3.19, 7.13], [6.15, 3.16, 4.73], [7.74, 0.97, 5.04], [8.43, 10.66, 6.9], [7.79, 3.58, 5.09], [1.19, 4.82, 9.44], [6.41, 5.49, 6.29], [4.37, 3.87, 10.11], [0.4, 0.46, 7.55], [5.66, 2.54, 9.69], [10.46, 5.78, 3.08], [0.13, 4.97, 8.02], [1.79, 8.31, 4.36], [3.04, 11.08, 2.86], [4.82, 11.01, 3.99], [3.06, 10.37, 8.15], [3.2, 3.36, 5.51], [1.85, 4.5, 5.65], [0.65, 9.37, 6.15], [8.14, 1.39, 8.48], [2.65, 8.39, 7.69], [8.19, 4.55, 7.92], [8.74, 6.3, 6.07], [6.88, 10.86, 9.53], [5.31, 3.75, 8.54], [0.72, 11.08, 3.08], [0.11, 1.23, 4.17], [2.14, 2.63, 8.77], [0.98, 6.79, 4.59], [10.63, 4.14, 2.19], [10.58, 3.41, 8.49], [5.31, 9.3, 7.19], [2.39, 3.17, 2.42]], "Si": [[3.92, 5.58, 6.64], [2.41, 9.36, 1.13], [7.64, 8.29, 7.2], [0.05, 9.97, 0.28], [2.16, 10.76, 9.28], [6.81, 5.23, 3.49], [9.29, 11.05, 3.28], [10.78, 8.26, 3.11], [1.32, 7.89, 9.73], [8.93, 6.31, 1.28], [6.13, 1.75, 10.83], [9.66, 6.71, 9.08], [5.63, 7.89, 5.07], [1.1, 6.81, 1.55], [0.34, 1.91, 1.71], [7.62, 8.33, 3.25], [10.03, 9.81, 8.73], [7.51, 5.17, 10.1], [2.22, 3.65, 11.08], [6.59, 0.99, 2.44], [6.32, 6.91, 0.34], [3.4, 1.37, 0.94], [10.45, 4.28, 10.82], [8.41, 2.61, 9.32], [5.13, 4.12, 1.25], [4.0, 6.64, 1.99], [9.52, 8.71, 5.6], [5.39, 6.93, 8.1], [9.05, 0.62, 0.3], [3.43, 5.53, 4.0], [4.91, 9.96, 1.68], [3.46, 6.15, 10.34], [0.23, 1.54, 9.78], [7.9, 9.47, 0.59], [0.55, 7.33, 7.39], [8.45, 3.17, 1.69]]}}, "density": {"method": "It's an input.", "g_per_cm3": 2.03}, "pressure": {"method": "The static pressure at that density, in r²SCAN+rVV10 by our DFT code.", "known_error": "It was within 1.5 GPa of VASP's in 19 films. It depends on the quench, and isn't a prediction of a deposited film's stress.", "gpa": -1.8}, "thermal_conductivity": {"method": "Calculated by the harmonic theory of Allen and Feldman, in r²SCAN+rVV10 without spin, by our plane-wave PAW DFT code. That relaxed the cell's atoms again at its volume, to 0.003 eV/Å, and found its force constants by perturbation theory, at 500 eV and the k-point (¼, ¼, ¼). They were interpolated to 4×4×4 wavevectors. The long-ranged forces of the Born charges are left out in this cell, where the filled and empty levels at that k-point, which may be a defect's, lie within 0.5 eV, and the levels there are smeared by 0.05 eV. A mode's diffusivity sums its couplings to the others by the heat flux, and we gave that sum's delta function a Gaussian's standard deviation of 1.8 meV, which is four spacings of the lower half of the modes. The modes have Bose–Einstein statistics, and the structure is frozen at every temperature. Anharmonicity, the long free paths of sound waves, any electrons' heat and a film's interfaces are left out.", "known_error": "It failed its check, and can read far too low. For 17 films of silicon nitride, silicon and carbon at room temperature, it gave a median 0.7 of the measured value, and 0.4 to 1.0 for eight in ten. It told them apart no better than one constant does. Hydrogenated silicon came out at a third of the measured value, and a bulk diamond-like carbon at under a tenth. Three carbon films read 0.8 to 1.5 at room temperature, and 0.4 to 0.9 at 100 K.", "cautions": ["Some of these results are doubtful; see the notes after them."], "at_300_k_w_per_m_k": 0.754, "along_x_y_and_z_at_300_k_w_per_m_k": [0.879, 0.792, 0.592], "by_temperature_w_per_m_k": {"100 K": 0.32, "150 K": 0.485, "200 K": 0.606, "250 K": 0.692, "300 K": 0.754, "400 K": 0.833, "500 K": 0.878, "600 K": 0.906}, "notes_on_the_results": {"cautions": ["In this cell, halving or doubling the Gaussian changes the value at 100 K by 17%."]}}, "run_times": ["r²SCAN+rVV10 relaxation, perturbation theory and Allen–Feldman sums in our DFT code (124 atoms): 1,058 s on 16 vCPUs (AMD EPYC)."]}